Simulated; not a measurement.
{"formula": "CaLaAu2Sb2", "space_group": "P6_3/mmc", "property": "relaxed structure and formation energy", "method": {"name": "r²SCAN+rVV10", "program": "our DFT code"}, "notes": ["A learned potential took the relaxation's first steps, and DFT finished it. No distortion of lower symmetry was looked for, except any that an order of spins or orbitals brings, so the crystal may be unstable against one.", "The values with spin–orbit coupling rest on a further run, with no atom moved. All the others leave it out. In our tests on six compounds, our DFT code and VASP differed by 0.01 eV per atom on average in the coupling's effect on the formation energy.", "The hull is built from a list of measured and predicted phases of these elements, in the same method. Most of those were relaxed by a learned potential and then loosely by DFT, which in a few left the potential's cell as it was.", "In our tests the cohesive energies of 22 transition metals missed by 0.4 eV per atom on average, and a compound carries its elements' errors in proportion.", "The states at the Fermi level are averaged over about 0.1 eV.", "Our list of phases has no other structure of this formula, so none was compared."], "values": {"formation_energy_eV_per_atom": -0.991, "energy_above_hull_meV_per_atom": 20, "cohesive_energy_eV_per_atom": 4.27, "band_gap_eV": 0.0, "states_at_fermi_level_per_eV_per_atom": 0.34, "unenhanced_sommerfeld_coefficient_mJ_per_K2_per_mol_of_atoms": 0.81, "density_g_per_cm3": 8.65, "volume_Å3_per_atom": 26.13, "magnetic_order": "none", "formation_energy_with_spin_orbit_eV_per_atom": -1.002, "band_gap_with_spin_orbit_eV": 0.0, "states_at_fermi_level_with_spin_orbit_per_eV_per_atom": 0.34, "dimensions_of_bonding": 3, "is_polar": false, "nearest_neighbours_Å": {"Au–Sb": 2.73, "La–Au": 3.17, "Ca–Sb": 3.28}, "neighbours": {"Ca": "6 Sb at 3.28 Å and 6 Au at 3.67 Å", "La": "6 Au at 3.17 Å and 6 Sb at 3.54 Å", "Au": "3 Sb at 2.73 Å, 3 La at 3.17 Å, 1 Au at 3.45 Å and 3 Ca at 3.67 Å", "Sb": "3 Au at 2.73 Å, 3 Ca at 3.28 Å and 3 La at 3.54 Å"}, "lowest_mixture_of_other_formulas": [{"formula": "CaAuSb", "space_group": "P6_3mc", "share_of_atoms": 0.417, "formation_energy_eV_per_atom": -0.91, "structure_is_from": "OQMD"}, {"formula": "La3Au3Sb4", "space_group": "I-43d", "share_of_atoms": 0.278, "formation_energy_eV_per_atom": -1.086, "structure_is_from": "the Materials Project"}, {"formula": "La3Au2Sb3", "space_group": "P6_3/mmc", "share_of_atoms": 0.222, "formation_energy_eV_per_atom": -1.217, "structure_is_by_analogy": true}, {"formula": "CaAu2", "space_group": "Imma", "share_of_atoms": 0.083, "formation_energy_eV_per_atom": -0.723, "structure_is_from": "the Materials Project"}], "energy_above_that_mixture_meV_per_atom": 20}, "structure": {"cell": {"a": 4.616, "c": 16.989}, "sites": [["Ca", "2a", 0, 0, 0], ["La", "2b", 0, 0, 0.25], ["Au", "4f", "1/3", "2/3", 0.1486], ["Sb", "4f", "1/3", "2/3", 0.613]], "relaxed_in": "r²SCAN+rVV10", "before_relaxation": {"source": "a calculated one, made by putting other elements into a structure from the Materials Project or the Crystallography Open Database and relaxing it with the learned potential PET-OMat", "space_group": "P6_3/mmc", "cell": {"a": 4.684, "c": 17.006}, "sites": [["Ca", "2a", 0, 0, 0], ["La", "2b", 0, 0, 0.25], ["Au", "4f", "1/3", "2/3", 0.1513], ["Sb", "4f", "1/3", "2/3", 0.6138]]}}, "notes_on_the_results": {"notes": ["The formation energy is relative to fcc Ca, double hcp La, fcc Au and rhombohedral Sb.", "No lower state came from starting with parallel or opposed spins."], "on_the_method": {"known_error": "On compounds with a large volume per atom in our tests, it missed measured formation enthalpies by 0.06 eV per atom and volumes by 1.7% on average. Its competing phases and elements may have used any of our builds. Put on one zero, their energies agreed within 0.13 meV per atom in nine of ten, but about one magnetic run in fifty ended in another state."}}, "run_times": {"relaxation_and_ground_state": ["The learned potential PET-MAD, first guess at the structure, which DFT may not use (12 atoms): 13 s on 4 vCPUs (AMD EPYC).", "Our DFT code, r²SCAN+rVV10 single point, 4 runs (12 atoms): from 10 s (192 k-points, light settings) to 18 s (363 k-points) on 4 vCPUs (AMD EPYC), summing to 54 s.", "Our DFT code, r²SCAN+rVV10 single point, 7 runs (spin-polarised, light settings): from 9 s (12 atoms, 192 k-points) to 39 s (24 atoms, 96 k-points) on 16 vCPUs (AMD EPYC), summing to 2.2 min.", "Our DFT code, r²SCAN+rVV10 relaxation (12 atoms, 192 k-points, 5 steps): 11 s on 16 vCPUs (AMD EPYC).", "Our DFT code, r²SCAN+rVV10 single point with band energies (12 atoms, 243 k-points, bands at 78 k-points): 16 s on 16 vCPUs (AMD EPYC).", "Our DFT code, r²SCAN+rVV10 single point with density of states (12 atoms, 98 k-points, 784-point k-mesh for the density of states): 13 s on 16 vCPUs (AMD EPYC).", "Our DFT code, r²SCAN+rVV10+SOC single point with density of states (12 atoms, 98 k-points, 784-point k-mesh for the density of states): 37 s on 16 vCPUs (AMD EPYC).", "Together these used 60 vCPU-minutes."]}}